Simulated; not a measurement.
{"formula": "C2H10F10N2Np2", "space_group": "C2/c", "property": "magnetic ground state among collinear orders", "method": {"name": "r²SCAN+rVV10", "program": "dft", "known_error": "On compounds of Ce, Yb and the actinides in our tests, it told rightly whether a magnet has a net moment or is an antiferromagnet in 29 of 41, and gave moments to 30 of 43 that have no magnetic order."}, "notes": ["The moments are spins alone, and a site's is that within a sphere whose radius is about 0.4 of its atom's shortest bond.", "The values with spin–orbit coupling rest on a further run, with no atom moved and the spins started along c. All the others leave it out. A small change in an actinide's spin doesn't show that the coupling matters little.", "A partly filled 5f shell has several states in r²SCAN, and a calculation can end in one that is up to 0.1 eV per atom above the lowest, with another gap and another ranking of the magnetic orders.", "The moments on neptunium are the spins alone, without the orbital moment, which opposes the spin and is usually as large or larger. The real moments on neptunium, and their order, may be quite different, or they may vanish.", "r²SCAN puts the filled 5f levels of neptunium too high and the empty ones too low, so the real gap may be much wider than r²SCAN's, as it was by 1.5 to 2 eV in our tests of three dioxides.", "With spin–orbit coupling a gap in r²SCAN+rVV10 is usually too narrow, so it needn't be nearer the real one than the gap without."], "caution": "Some of these results are doubtful; see the notes after them.", "structure": {"cell": {"a": 15.838, "b": 6.964, "c": 8.74, "beta": 89.89}, "sites": [["N", "8f", 0.0444, 0.2482, 0.4868], ["H", "8f", -0.0011, 0.31, 0.4167], ["H", "8f", 0.0438, 0.1119, 0.8725], ["H", "8f", 0.0617, 0.0158, 0.634], ["H", "8f", 0.0614, 0.3489, 0.5672], ["H", "8f", 0.0972, 0.2177, 0.4223], ["Np", "8f", 0.2197, 0.4157, 0.1674], ["C", "8f", 0.0118, 0.0721, 0.561], ["F", "8f", 0.08, 0.4259, 0.1691], ["F", "8f", 0.1689, 0.1168, 0.2893], ["F", "8f", 0.1757, 0.1787, 0.9977], ["F", "8f", 0.18, 0.2717, 0.7047], ["F", "8f", 0.1976, 0.4515, 0.4279]], "relaxed_in": "r²SCAN+rVV10", "starting_structure": "a measured one from the Crystallography Open Database"}, "values": {"magnetic_order": "ferromagnetic", "kind_of_order_is_decided_in_this_method": false, "net_moment_μB_per_formula_unit": 3.0, "magnetisation_T": 0.29, "site_moments_μB": {"Np": 2.6}, "with_spin_orbit": {"sizes_of_spin_moments_μB": {"Np": 2.47}, "net_spin_moment_μB_per_formula_unit": 2.87}, "without_it_on_the_same_k_points": {"sizes_of_spin_moments_μB": {"Np": 2.6}, "net_spin_moment_μB_per_formula_unit": 3.0}, "list_of_orders": [{"order": "spins opposed in none of the Np–Np pairs at 3.85 Å, none at 3.89 Å, none at 4.53 Å and all at 7.11 Å", "energy_meV_per_magnetic_atom": 0.0}, {"order": "parallel spins", "energy_meV_per_magnetic_atom": 0}, {"order": "spins opposed in all of the Np–Np pairs at 3.85 Å, all at 3.89 Å, none at 4.53 Å and none at 7.11 Å", "energy_meV_per_magnetic_atom": 0.3}, {"order": "spins opposed in none of the Np–Np pairs at 3.85 Å, half at 3.89 Å, half at 4.53 Å and all at 7.11 Å", "energy_meV_per_magnetic_atom": 0.3}, {"order": "spins opposed in none of the Np–Np pairs at 3.85 Å, all at 3.89 Å, all at 4.53 Å and none at 7.11 Å", "energy_meV_per_magnetic_atom": 0.6}]}, "ground_state": {"method": "r²SCAN+rVV10", "program": "dft", "energy_above_hull_meV_per_atom": 31}, "notes_on_the_results": {"notes": ["The formula unit of a net moment is CH5F5NNp.", "By their coarse meshes of k-points, the list's energies can be several meV off.", "The lowest orders that were compared lie within 1 meV per magnetic atom of each other, so in this method the crystal would order only below about 10 K, if at all, unless other pairs of spins couple more strongly.", "The magnetic order is undecided, since the lowest states are too close to rank with confidence. One of them has opposed spins and no net moment, and the values are for another. The pairs that F bridges at over 140° are Np–F–Np at 4.53 Å (155°).", "This is the lowest state found from 14 collinear starts. The list's distances and energies, per Np, are from rougher runs with fewer k-points, on the structure relaxed from parallel spins. With the full k-points, and relaxed only where that promised a gain, the best other state lies within 0.1 meV per Np of it. In the rougher runs, an opposed order at +0.6 meV per Np has a gap in r²SCAN+rVV10 that is 0.21 eV wider than parallel spins'. The list leaves out further states, from +0.3 up."]}}